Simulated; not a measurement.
{"formula": "Mg(NH3)2Cl2", "space_group": "Imma", "property": "electric field gradients and quadrupole couplings", "method": {"name": "r²SCAN+rVV10", "program": "dft", "known_error": "In our tests on 74 crystals, 83 quadrupole couplings of various elements lay typically 10% from the measured ones, and within 25% four times in five, though small ones can be far off."}, "notes": ["The gradients are for atoms at rest. Vzz is the tensor's principal value of largest size. A coupling is the size of eQVzz/h, for the isotope's tabulated quadrupole moment Q (Stone, IAEA, INDC(NDS)-0833, 2021). A site's number counts its element's sites in the structure's order.", "Our tests had no ²H, and no ¹⁴N in a molecule. Where water or a CH₃, NH₃ or NH₄ group turns, a measured coupling is an average, and can be far smaller.", "The remaining notes are on the crystal's structure and ground state.", "The gap in r²SCAN+rVV10 is typically 20 to 30% too narrow, by our tests."], "caution": "The crystal's structure or ground state is in some doubt; see the notes after the results.", "structure": {"cell": {"a": 7.427, "b": 8.054, "c": 8.089}, "sites": [["Mg", "4e", 0, 0.25, 0.2452], ["N", "8h", 0, 0.0158, 0.7642], ["H", "8h", 0, 0.0728, 0.6518], ["H", "16j", 0.1083, 0.0618, 0.8267], ["Cl", "8i", 0.2423, 0.25, 0.4657]], "relaxed_in": "r²SCAN+rVV10", "starting_structure": "a calculated one from the Materials Project"}, "values": {"sites": {"Mg": {"Vzz_1e21_V_per_m2": -3.2, "asymmetry": 0.08, "isotope": "25Mg", "quadrupole_coupling_size_MHz": 15.4, "highest_NQR_line_MHz": 4.61}, "N": {"Vzz_1e21_V_per_m2": -6.39, "asymmetry": 0.01, "isotope": "14N", "quadrupole_coupling_size_MHz": 3.16, "highest_NQR_line_MHz": 2.37}, "H1": {"Vzz_1e21_V_per_m2": 3.52, "asymmetry": 0.07, "isotope": "2H", "quadrupole_coupling_size_MHz": 0.243, "highest_NQR_line_MHz": 0.187}, "H2": {"Vzz_1e21_V_per_m2": 3.45, "asymmetry": 0.09, "isotope": "2H", "quadrupole_coupling_size_MHz": 0.238, "highest_NQR_line_MHz": 0.184}, "Cl": {"Vzz_1e21_V_per_m2": -4.14, "asymmetry": 0.26, "Vzz_axis": "along b", "isotope": "35Cl", "quadrupole_coupling_size_MHz": 8.18, "highest_NQR_line_MHz": 4.14}}}, "ground_state": {"method": "r²SCAN+rVV10", "program": "dft", "energy_above_hull_meV_per_atom": 0, "magnetic_order": "none"}, "notes_on_the_results": {"notes": ["By Löwdin's projections, Cl's p orbital along the axis of Vzz holds 1.95 electrons, and the two across it 1.91 each on average. These counts move charge from anions to cations, so they compare only between sites with like neighbours, and to about 0.03 electron. In our tests an imbalance of under 0.2 electron followed the gradient poorly.", "The remaining notes are on the crystal's structure and ground state.", "Learned potentials relaxed some other structures of this formula and put them higher, and DFT didn't calculate them, so one may still be lower."]}, "run_times": {"this_property": ["r²SCAN+rVV10 single point with electric field gradients (22 atoms, 192 k-points): 6 s on 16 vCPUs (AMD EPYC).", "r²SCAN+rVV10 single point (22 atoms, 192 k-points): 7 s on 16 vCPUs (AMD EPYC).", "Together these used 3.5 vCPU-minutes."]}}